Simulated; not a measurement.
{"formula": "LaCuSnS3", "space_group": "Pnma", "property": "effective masses", "method": {"name": "r²SCAN without spin–orbit coupling or phonons, as the bare bands' conductivity masses, averaged over each edge's carriers at 300 K", "program": "The DFT code and BoltzTraP2 26.3.1", "known_error": "In our tests against HSE06 with spin–orbit coupling, r²SCAN's mean masses were 8% off for the electrons of 12 semiconductors and 13% off for the holes of nine, which were mostly too light."}, "notes": ["A carrier's mass is the harmonic mean over directions.", "The distance to the next band is the least at one k-point, among the states within 0.1 eV of the edge.", "Spin–orbit coupling on its heavy atoms can change the masses markedly.", "Coordinates of k are in the reciprocal axes of the conventional cell.", "The remaining notes are on the crystal's structure and ground state.", "r²SCAN puts Cu's and Ag's filled d levels too high, so such a compound's gap is typically 0.6 to 1.1 eV too narrow, and can close."], "values": {"electron_mass_mₑ": 0.49, "electron_masses_by_direction_mₑ": {"along b": 0.23, "along a": 0.93, "along c": 1.2}, "electron_density_of_states_mass_mₑ": 1.2, "effective_density_of_conduction_states_at_300_K_per_cm3": 3.3e+19, "conduction_bottom_at": "zone-boundary point k = (0, 0, 0.5)", "distance_to_the_next_conduction_band_eV": 0.0, "hole_mass_mₑ": 1.3, "hole_masses_by_direction_mₑ": {"along b": 0.72, "along a": 1.9, "along c": 2.4}, "hole_density_of_states_mass_mₑ": 2.1, "effective_density_of_valence_states_at_300_K_per_cm3": 7.8e+19, "valence_top_at": "near k = (0, 0, 0.32)", "distance_to_the_next_valence_band_eV": 0.0}, "structure": {"cell": {"a": 11.196, "b": 4.152, "c": 11.456}, "sites": [["La", "4c", 0.0132, 0.25, 0.177], ["Cu", "4c", 0.25, 0.25, 0.7947], ["Sn", "4c", 0.1625, 0.25, 0.5262], ["S", "4c", 0.1101, 0.25, 0.9392], ["S", "4c", 0.2785, 0.25, 0.1958], ["S", "4c", 0.447, 0.25, 0.8655]], "relaxed_in": "r²SCAN", "starting_structure": "a calculated one from the Open Quantum Materials Database"}, "ground_state": {"method": "r²SCAN", "program": "dft", "energy_above_hull_meV_per_atom": 59, "magnetic_order": "none"}, "notes_on_the_results": {"notes": ["Two bands meet at the conduction bottom, to within 5 meV."]}, "run_times": {"this_property": ["r²SCAN single point with band energies, 6 runs (24 atoms, 20 k-points): from 9 s (bands at 28 k-points) to 76 s (bands at 320 k-points) on 16 vCPUs, summing to 4.1 min.", "r²SCAN single point with band energies (24 atoms, 20 k-points, bands at 2 k-points): 26 s on 4 vCPUs (Intel Xeon).", "BoltzTraP2, band interpolation and Boltzmann transport (24 atoms, 8 bands, 555 irreducible k-points): 10 s on 4 vCPUs (AMD EPYC).", "Together these used 67 vCPU-minutes."]}}